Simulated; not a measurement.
{"formula": "CuTiF6", "space_group": "P-1", "property": "relaxed structure and formation energy", "method": {"name": "r²SCAN+U (U = 3 eV on Cu and 1.4 eV on Ti)", "program": "dft", "known_error": "On oxides, oxysalts and halides of mono- and divalent Cu in our tests, each left out of the fit of its elements' energies, it missed measured formation enthalpies by 0.02 eV per atom on average. Its competing phases and elements may have used one too. Put on one zero, their energies agreed within 0.13 meV per atom in nine of ten, but about one magnetic run in fifty ended in another state."}, "notes": ["A learned potential took the relaxation's first steps, and DFT finished it. No distortion of lower symmetry was looked for, except any that an order of spins or orbitals brings, so the crystal may be unstable against one.", "The hull is built from a list of measured and predicted phases of these elements, in the same method. Most of those were relaxed by a learned potential and then loosely by DFT, which in a few left the potential's cell as it was.", "The energies of the metals with a U, and of O₂, F₂ and Cl₂, each have a shift that is fitted to measured formation enthalpies.", "In our tests on fluorides of Cr and Co, the method favoured the metal's higher valence by about 0.2 eV per metal atom, which bears on the energy above the hull.", "A label such as F1 counts that element's sites, in the structure's order.", "The formation energy is relative to Cu's fitted energy, Ti's fitted energy and F₂'s fitted energy.", "The relaxed crystal is itself among the listed phases, one from the Materials Project.", "Its gap is called direct or indirect in the zone of the magnetic cell, which is twice as large as the crystal's primitive cell and folds its bands.", "In our tests on five chlorides and bromides, the gap in r²SCAN with a U was up to 1.5 eV too narrow. We have tested no fluoride, whose gap may be several eV too narrow.", "r²SCAN+U can choose the wrong magnetic order, or give one to a crystal that really has none."], "caution": "Some of these results are doubtful; see the notes after them.", "structure": {"cell": {"a": 5.006, "b": 5.098, "c": 5.302, "alpha": 62.53, "beta": 89.9, "gamma": 61.62}, "sites": [["Cu", "1a", 0, 0, 0], ["Ti", "1f", 0.5, 0, 0.5], ["F", "2i", 0.1439, 0.1121, 0.2507], ["F", "2i", 0.2498, 0.119, 0.7427], ["F", "2i", 0.3959, 0.4553, 0.2712]], "relaxed_in": "r²SCAN+U (U = 3 eV on Cu and 1.4 eV on Ti)", "before_relaxation": {"source": "a calculated one from the Materials Project", "space_group": "P-1", "cell": {"a": 4.963, "b": 5.061, "c": 5.288, "alpha": 62.54, "beta": 89.78, "gamma": 61.64}, "sites": [["Cu", "1a", 0, 0, 0], ["Ti", "1f", 0.5, 0, 0.5], ["F", "2i", 0.1382, 0.1173, 0.2506], ["F", "2i", 0.2491, 0.1237, 0.7442], ["F", "2i", 0.4012, 0.4567, 0.2707]]}}, "values": {"formation_energy_eV_per_atom": -2.97, "energy_above_hull_meV_per_atom": 0, "band_gap_eV": 2.89, "gap_is_direct": false, "least_direct_gap_eV": 2.91, "density_g_per_cm3": 3.69, "volume_Å3_per_atom": 12.68, "magnetic_order": "antiferromagnetic", "kind_of_order_is_decided_in_this_method": true, "net_moment_μB_per_formula_unit": 0.0, "dimensions_of_bonding": 3, "is_polar": false, "nearest_neighbours_Å": {"Ti–F": 1.84, "Cu–F": 1.93}, "neighbours": {"Cu": "6 F (2 at 1.93, 2 at 1.94 and 2 at 2.19 Å) [CuF₆ octahedron, uneven bonds]", "Ti": "6 F (2 at 1.84, 2 at 1.89 and 2 at 1.90 Å) [TiF₆ octahedron]", "F1": "1 Ti at 1.90 Å and 1 Cu at 1.93 Å (Ti–F–Cu 145°)", "F2": "1 Ti at 1.89 Å and 1 Cu at 1.94 Å (Ti–F–Cu 144°)", "F3": "1 Ti at 1.84 Å and 1 Cu at 2.19 Å (Ti–F–Cu 144°)"}, "shortest_distances_of_other_pairs_Å": {"Cu–Ti": 3.64}, "lowest_mixture_of_other_formulas": [{"formula": "TiF4", "space_group": "Pnma", "share_of_atoms": 0.625, "formation_energy_eV_per_atom": -3.579, "structure_is_from": "the Materials Project"}, {"formula": "CuF2", "space_group": "P2_1/c", "share_of_atoms": 0.375, "formation_energy_eV_per_atom": -1.878, "structure_is_from": "the Materials Project"}], "energy_above_that_mixture_meV_per_atom": -28}, "notes_on_the_results": {"notes": ["No other structure of this formula was found to lie lower.", "Occupations of the d shells' natural orbitals, out of 1 for each spin, with U = 3 eV on Cu and 1.4 eV on Ti: Cu, majority 0.99 × 5 and minority 1.00 × 2, 0.99 × 2, 0.17; Ti, 0.26, 0.24, 0.16 × 2, 0.14 in both spins.", "The electrons with a U may settle in several states, and this is the lowest that a search found in this cell."]}, "run_times": {"relaxation_and_ground_state": ["r²SCAN+U single point, 14 runs: from 8 s (8 atoms, 120 k-points, spin-polarised, light settings) to 70 s (16 atoms, 196 k-points, spin-polarised) on 4 vCPUs, summing to 3.6 min.", "r²SCAN+U single point, 7 runs (16 atoms, spin-polarised, light settings): from 8 s (60 k-points) to 11 s (72 k-points) on 16 vCPUs (AMD EPYC), summing to 68 s.", "r²SCAN+U search for the lowest filling of the orbitals, 2 runs (spin-polarised, light settings): 10 s (16 atoms, 18 k-points) and 29 s (8 atoms, 3×3×3 k-mesh) on 4 vCPUs.", "r²SCAN+U relaxation, 2 runs (8 atoms, spin-polarised): 42 s (392 k-points, 2 steps) and 77 s (120 k-points, 9 steps) on 4 vCPUs.", "r²SCAN+U single point with band energies, 2 runs (16 atoms, 196 k-points, spin-polarised): 39 s (bands at 14 k-points) and 2.4 min (bands at 134 k-points) on 4 vCPUs (Intel Xeon).", "Together these used 55 vCPU-minutes."]}}